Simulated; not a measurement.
{"formula": "Sc2ReB6", "space_group": "Pbam", "property": "electric field gradients and quadrupole couplings", "method": {"name": "r²SCAN", "program": "dft", "known_error": "In our tests on 74 crystals, 83 quadrupole couplings of various elements lay typically 10% from the measured ones, and within 25% four times in five, though small ones can be far off."}, "notes": ["The gradients are for atoms at rest. Vzz is the tensor's principal value of largest size. A coupling is the size of eQVzz/h, for the isotope's tabulated quadrupole moment Q (Stone, IAEA, INDC(NDS)-0833, 2021). A site's number counts its element's sites in the structure's order. The gradients are calculated with harder PAW data than usual, which can change the gradients at elements other than Re by about a tenth.", "Spin–orbit coupling is left out, which can move the gradients at and beside Re. In our tests it moved some heavy elements' by next to nothing, and Bi's in Bi₂Se₃ by over half."], "caution": "Some of these results are doubtful; see the notes after them.", "values": {"sites": {"Sc1": {"Vzz_1e21_V_per_m2": 1.47, "asymmetry": 0.64, "isotope": "45Sc", "quadrupole_coupling_size_MHz": 7.82, "highest_NQR_line_MHz": 1.6}, "Sc2": {"Vzz_1e21_V_per_m2": -1.5, "asymmetry": 0.71, "isotope": "45Sc", "quadrupole_coupling_size_MHz": 8.0, "highest_NQR_line_MHz": 1.62}, "Re": {"Vzz_1e21_V_per_m2": 10.2, "asymmetry": 0.17, "Vzz_axis": "at 79° to its shortest bond (to B)", "isotope": "187Re", "quadrupole_coupling_size_MHz": 478, "highest_NQR_line_MHz": 143}, "B1": {"Vzz_1e21_V_per_m2": -0.74, "asymmetry": 0.01, "isotope": "11B", "quadrupole_coupling_size_MHz": 0.728, "highest_NQR_line_MHz": 0.364}, "B2": {"Vzz_1e21_V_per_m2": -0.95, "asymmetry": 0.26, "isotope": "11B", "quadrupole_coupling_size_MHz": 0.933, "highest_NQR_line_MHz": 0.472}, "B3": {"Vzz_1e21_V_per_m2": 0.82, "asymmetry": 0.91, "isotope": "11B", "quadrupole_coupling_size_MHz": 0.803, "highest_NQR_line_MHz": 0.453}, "B4": {"Vzz_1e21_V_per_m2": -0.85, "asymmetry": 0.45, "isotope": "11B", "quadrupole_coupling_size_MHz": 0.83, "highest_NQR_line_MHz": 0.429}, "B5": {"Vzz_1e21_V_per_m2": -0.83, "asymmetry": 0.56, "isotope": "11B", "quadrupole_coupling_size_MHz": 0.811, "highest_NQR_line_MHz": 0.427}, "B6": {"Vzz_1e21_V_per_m2": -0.69, "asymmetry": 0.12, "isotope": "11B", "quadrupole_coupling_size_MHz": 0.674, "highest_NQR_line_MHz": 0.338}}}, "structure": {"cell": {"a": 8.898, "b": 11.174, "c": 3.51}, "sites": [["Sc", "4g", 0.0563, 0.1294, 0], ["Sc", "4g", 0.1779, 0.4137, 0], ["Re", "4g", 0.1398, 0.68, 0], ["B", "4h", 0.0207, 0.2878, 0.5], ["B", "4h", 0.0531, 0.5653, 0.5], ["B", "4h", 0.0976, 0.973, 0.5], ["B", "4h", 0.13, 0.8177, 0.5], ["B", "4h", 0.2049, 0.2362, 0.5], ["B", "4h", 0.2468, 0.0787, 0.5]], "relaxed_in": "r²SCAN", "starting_structure": "a calculated one from the Materials Project"}, "ground_state": {"method": "r²SCAN", "program": "dft", "energy_above_hull_meV_per_atom": 0, "magnetic_order": "none"}, "notes_on_the_results": {"notes": ["By Löwdin's projections, Re's d orbitals hold 5.84 electrons, and dxy + dx²−y² − (dxz + dyz)/2 − dz² is +0.01, with z along the axis of Vzz. These counts move charge from anions to cations, so they compare only between sites with like neighbours, and to about 0.03 electron. A positive imbalance makes Vzz more positive, but uneven p orbitals, which aren't counted, often outweigh it.", "At Sc1, Sc2, B1, B2, B3, B4, B5 and B6, a coarser mesh of k-points may change the gradient by up to a quarter, or by 0.04 × 10²¹ V/m² where it is small.", "Where the asymmetry is near 1, Vzz's sign and axis say little."]}, "run_times": {"this_property": ["r²SCAN single point with electric field gradients, 2 runs (36 atoms, 800 eV cutoff): 32 s (162 k-points) and 59 s (320 k-points) on 16 vCPUs (AMD EPYC).", "r²SCAN single point (36 atoms, 240 k-points): 28 s on 16 vCPUs (AMD EPYC).", "Together these used 32 vCPU-minutes."]}}